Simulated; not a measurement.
{"formula": "YTiIr", "space_group": "P4/nmm", "property": "optical response and colour of a metal", "method": {"name": "r²SCAN", "program": "dft", "known_error": "In our tests on 21 metals, its reflectance near 633 nm missed the measured one by 4 percentage points in the median, but by 19 to 28 in copper, TiN and AuAl₂, and in an earlier test by 38 in VN."}, "notes": ["The spectrum is that of independent particles, without local fields or spin–orbit coupling. The free electrons' damping isn't calculated, but taken as 0.1 eV. The transitions between bands are smeared by 0.1 eV, and their lifetimes, which would smooth peaks and dips, are left out.", "A reflectance is a flat surface's at normal incidence, and the colour is that of its mirror reflection in daylight. They and ε are means over polarisations. The film is free-standing and has that mean ε, and the sunlight is AM1.5G. The sphere is far smaller than the wavelength, and a value for a range is a mean over photon energy. The dip is the lowest clear local minimum from 390 to 750 nm, and its place is only rough.", "The lowest plasmon is taken as the first energy at which ε₁ rises through zero with an ε₂ under 2, or under 5 if that zero is sharp. The strongest peak of energy loss can lie far higher. Over 8 eV ε₁ often grazes zero, so the plasmon can be many eV wide, and another zero could have counted. Its energy hasn't been tested against measurement."], "caution": "The crystal's structure or ground state is in some doubt; see the notes after the results.", "structure": {"origin_choice": 2, "cell": {"a": 4.361, "c": 6.602}, "sites": [["Y", "2c", 0.25, 0.25, 0.3577], ["Ti", "2a", 0.75, 0.25, 0], ["Ir", "2c", 0.25, 0.25, 0.7995]], "relaxed_in": "r²SCAN", "starting_structure": "a calculated one from the Alexandria database"}, "values": {"unscreened_plasma_energy_of_free_electrons_eV": 3.32, "least_unscreened_plasma_energy_over_polarisations_eV": 3.02, "polarisation_of_plasmon_and_onset": "across c", "lowest_plasmon_eV": 12.45, "interband_onset_eV": null, "reflectance_percent": {"450 nm": 43, "550 nm": 32, "633 nm": 53, "650 nm": 53}, "permittivity_at_633_nm": {"ε1": -2.4, "ε2": 16}, "dip_in_reflectance": {"wavelength_nm": 540, "reflectance_percent": 31}, "interband_ε2": {"0.5 eV": 49, "0.75 eV": 17, "1 eV": 14, "1.25 eV": 16, "1.5 eV": 23, "2 eV": 14, "3 eV": 15, "5 eV": 12}, "plasmonic_quality_−ε1/ε2_at_633_nm": 0.15, "colour_CIELAB": {"L*": 69, "a*": 18, "b*": -3, "C*": 18}, "sunlight_absorbed_by_an_opaque_piece_percent": 51, "daylight_through_a_10_nm_film_percent": 44, "width_of_hyperbolic_range_eV": 0.0, "absorption_of_a_small_sphere_in_water_um2_per_um3": {"400 to 700 nm": 14, "700 to 1350 nm": 6.6}, "mean_interband_ε2_from_800_to_2500_nm": 20}, "ground_state": {"method": "r²SCAN", "program": "dft", "energy_above_hull_meV_per_atom": 34, "magnetic_order": "none"}, "notes_on_the_results": {"notes": ["The free electrons' plasma energy is 3.32 eV (3.5 across c and 3.0 along c). The plasmon is given for light polarised across c, where the crystal conducts best. That polarisation's ε₁ first rises through zero at 1.07 eV, but with an ε₂ of 13 that is too damped to count as a plasmon. The lowest zero that is sharp, or has little loss, is the plasmon at 12.45 eV.", "Up to 8 eV, the mean ε₂ of the transitions between bands has local peaks of 23 at 1.6 eV and 19 at 4.0 eV. For light polarised across c, the ε₂ of the transitions between bands is already over 1 at 0.3 eV, the lowest energy that is looked at, so no onset is given. A clear window, in which it stays under 1 just above the plasmon, is looked for only where the plasmon lies under 5 eV.", "At 633 nm, by axis, ε is 1.5 + 15i across c and −10 + 17i along c. Depending on the polarisation, it reflects 47% across c and 65% along c, a contrast of 18 points.", "Between 0.5 and 5 eV, a small sphere of it in water absorbs with its most prominent peak at 2.17 eV, where its cross-section for each volume is 22 μm² per μm³ and ε is −3.7 + 7.3i for the polarisation that absorbs most. By 5 eV that cross-section has risen further, to 45. The sphere's plasmon needs ε₁ near −3.5 and a small ε₂.", "From 1.56 eV to 2.26 eV, ε₁ is negative for one polarisation and positive for another, and that is the widest of several such stretches. But to count as hyperbolic it has to be larger in size than ε₂ in both, and no such range is 0.05 eV wide. Within that stretch it comes nearest at 2.18 eV, where ε is 3.4 + 8.2i across c and −3.2 + 7.1i along c.", "The remaining notes are on the crystal's structure and ground state.", "The crystal lies 34 meV per atom above another structure of this formula, one from our own calculations in space group Pnma."]}, "run_times": {"this_property": ["r²SCAN single point with independent-particle optics (6 atoms, 490 k-points, 245-point k-mesh for the optics, 109 bands, k·p interpolation between the k-points): 46 s on 4 vCPUs (AMD EPYC)."]}}